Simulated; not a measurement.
{"material": "amorphous SiO₂/largely crystalline HfO₂ with an oxide layer of 50% Be and 50% Cs", "family": "dipole layers between amorphous silica and largely crystalline hafnia", "design": {"dopant": "Cs", "codopant": "Be", "share": 50}, "added_cations_1e14_per_cm2": {"Be": 3.63, "Cs": 3.63}, "method": "Learned potentials made this structure. NEP89 quenched the two films, and PET-MAD relaxed them, and then, with every mass set to 25 u, melted the middle of the stack at 5000 K, held it at 3200 K for 4.5 ps, cooled it to 1400 K in 9 ps and then to 100 K, and relaxed it. r²SCAN at 500 eV (PAW, Γ point, dipole correction) then relaxed it for up to 12 steps, towards 0.12 eV/Å. Atoms tagged 0 stayed where the potentials put them, and those tagged 2 moved as one body. The undoped stacks' and crystalline oxides' values were calculated beforehand in the DFT code, with the same PAW files. A threshold shift is the vacuum step of a blank, which is the same stack with a layer of HfO₂, less this stack's.", "check_against_measurements": "This method missed its check: for six elements, differences between mean shifts were 0.32 V off, where 0.25 was allowed and predicting no change gives 0.44. That supports a large change's direction, and not its size. The other quantities are unchecked. No measured shift was compared for Be. No measured shift was compared for Cs.", "limits": "There is no silicon channel, gate metal or fixed charge, and the layer was put at the interface by hand. The potentials have no explicit long-range electrostatics. PET-MAD's energies favour large dipoles more than r²SCAN's do, so it probably exaggerates differences between layers. The slab's free faces can set its gap. The melt's height is fixed by an assumed volume for each oxide, which the added thickness mostly repeats.", "note": "This is one small glass. Its step scatters from glass to glass by 0.6 to 1.2 V, depending on the layer, so only the mean of many is a prediction. A state's shares are as the DFT code divides it among the atoms, and another division would give other shares.", "zero_of_the_shifts": "The blank only adds HfO₂ to HfO₂, which should shift nothing, yet its vacuum step lies 0.26 ± 0.05 V from that of the stack with no layer, for an unknown cause. So the zero of these shifts is unsure by about that much, and those from the blank were mostly more negative than the measured ones.", "threshold_shift_of_all_cells_V": {"mean": -1.373, "standard_error": 0.101, "cells": 124, "mean_from_the_stack_with_no_layer": -1.105}, "r2SCAN": {"vacuum_step_hafnia_less_silica_eV": -0.964, "slab_gap_eV": 3.64, "highest_filled_state_shares": {"O": 0.9, "Si": 0.01, "Hf": 0.04, "Cs": 0.04, "Be": 0.0}, "lowest_empty_state_shares": {"O": 0.39, "Si": 0.0, "Hf": 0.6, "Cs": 0.0, "Be": 0.0}, "threshold_shift_V": -0.866, "largest_force_left_eV_per_angstrom": 0.119, "dopants": {"Be": {"effective_coordination_number": 3.1, "oxygen_bond_angstrom": 1.571, "share_of_its_oxygens_on_Si": 0.36, "share_of_its_oxygens_on_Hf": 0.64}, "Cs": {"effective_coordination_number": 4.83, "oxygen_bond_angstrom": 3.025, "share_of_its_oxygens_on_Si": 0.56, "share_of_its_oxygens_on_Hf": 0.72}}, "Si_O_Si_bridges": 43, "oxygens_on_one_Si": 10, "O_O_bonds": 0}, "structure_from_the_learned_potentials": {"cell_angstrom": [10.5, 10.5, 29.0], "elements": "O O Si O O Si O O O O Si Si O Si O O Si Si Si O Si O O O Si Si O O O O Si Si O O O O Si O O O O O Si O Si Si O Si O O O O Si O O O O O O O O Si O Si Si Si O O Si O O O O O Hf O O O O O O Hf Hf Hf Hf O Hf Hf O O O O O O O Hf O Hf O O O O O O Hf O Hf Hf O O Hf O Hf O O O O O Hf Hf Hf O O Hf O O O Hf O O O Hf Hf O O Hf O O O O Hf Hf O O Cs Cs O O Be Be O Be Cs Be O O O Cs", "tags": "10011100110111100111001010010100011010000001010000110001011001111111010121122121211112211111222221211221122211222122111111112222111221221211222211111111111111", "positions_angstrom": [[8.44, 4.961, 11.93], [4.109, 6.675, 7.357], [1.584, 4.051, 7.88], [7.706, 7.553, 13.136], [6.471, 6.399, 11.158], [1.503, 4.595, 10.984], [2.352, 7.379, 5.604], [8.678, 5.124, 7.497], [2.79, 4.052, 11.765], [8.817, 3.48, 9.67], [1.629, 8.667, 6.325], [7.931, 6.545, 11.846], [0.133, 9.672, 16.657], [1.494, 9.182, 9.352], [9.829, 10.218, 11.441], [1.655, 8.47, 7.951], [7.398, 9.168, 8.413], [8.748, 8.558, 13.993], [9.258, 9.013, 10.551], [3.425, 7.321, 12.662], [3.836, 0.393, 6.182], [2.869, 3.189, 7.412], [8.11, 8.628, 15.461], [0.127, 3.354, 7.716], [2.878, 7.007, 11.217], [7.943, 5.652, 6.133], [7.91, 9.407, 5.313], [10.462, 8.862, 9.539], [6.96, 10.434, 7.493], [2.446, 8.496, 10.546], [5.672, 6.67, 7.777], [6.789, 10.482, 5.872], [5.194, 10.15, 5.632], [1.936, 0.235, 9.367], [10.156, 7.844, 13.81], [5.534, 3.272, 6.539], [4.144, 0.028, 16.126], [0.074, 8.82, 5.837], [6.182, 8.06, 8.473], [6.534, 6.389, 6.446], [7.602, 4.289, 5.261], [2.514, 9.981, 5.93], [3.943, 3.288, 6.183], [4.245, 10.324, 10.41], [9.007, 8.393, 6.039], [9.75, 0.749, 12.692], [3.984, 0.674, 7.788], [2.973, 6.073, 6.351], [8.116, 2.613, 7.164], [3.692, 1.853, 5.428], [4.057, 1.994, 12.501], [1.721, 4.331, 9.436], [9.042, 3.619, 8.012], [3.614, 4.779, 5.529], [7.008, 1.477, 5.228], [4.004, 6.286, 10.302], [8.846, 6.849, 5.486], [1.473, 6.198, 11.209], [8.904, 2.145, 12.134], [8.65, 8.45, 7.638], [5.913, 5.393, 8.745], [3.515, 0.773, 9.338], [0.21, 3.847, 11.529], [9.14, 3.582, 11.297], [3.968, 3.031, 11.3], [5.429, 5.484, 10.322], [8.955, 7.476, 10.982], [5.262, 4.013, 10.996], [7.038, 2.917, 5.998], [7.876, 9.588, 9.885], [1.665, 5.462, 7.102], [3.632, 2.291, 9.888], [0.498, 6.024, 23.766], [8.919, 4.531, 17.9], [3.01, 4.252, 19.464], [8.138, 7.765, 21.757], [5.418, 0.77, 21.952], [9.268, 0.786, 18.14], [8.182, 2.513, 23.711], [9.44, 9.84, 20.175], [0.492, 2.524, 23.771], [3.299, 0.871, 19.523], [2.586, 8.032, 19.687], [10.289, 6.041, 18.14], [1.684, 8.519, 16.682], [0.491, 9.526, 23.772], [6.89, 4.264, 23.338], [7.526, 7.294, 19.737], [6.624, 5.429, 19.744], [4.554, 1.1, 15.02], [8.819, 10.229, 13.651], [3.366, 8.278, 17.875], [8.138, 4.262, 21.753], [8.182, 9.51, 23.717], [5.417, 4.269, 21.948], [1.64, 7.775, 23.343], [0.168, 0.772, 21.955], [0.198, 0.865, 19.524], [2.888, 7.781, 21.756], [4.122, 2.571, 20.15], [7.025, 10.309, 17.717], [8.138, 0.761, 21.759], [5.417, 7.772, 21.95], [0.986, 7.67, 18.626], [2.722, 1.353, 13.957], [0.165, 7.774, 21.956], [4.302, 2.52, 22.238], [6.888, 7.765, 23.341], [6.775, 9.225, 19.88], [9.533, 2.443, 20.181], [1.638, 0.774, 23.346], [8.187, 6.009, 23.712], [9.553, 2.519, 22.24], [6.984, 2.37, 19.371], [5.741, 2.518, 23.766], [2.934, 9.526, 23.716], [2.395, 2.943, 14.849], [1.337, 4.921, 18.659], [8.086, 4.012, 19.622], [5.36, 9.106, 18.207], [8.767, 9.365, 17.13], [1.782, 2.102, 19.047], [0.643, 1.143, 13.349], [7.734, 0.535, 19.592], [2.889, 4.272, 21.752], [2.939, 6.024, 23.707], [2.936, 2.527, 23.714], [9.555, 6.018, 22.24], [3.811, 6.161, 20.063], [5.841, 7.22, 18.417], [1.72, 9.996, 19.6], [9.551, 9.521, 22.243], [6.887, 0.764, 23.343], [4.176, 9.479, 20.048], [5.745, 6.018, 23.762], [4.306, 6.021, 22.234], [9.256, 5.993, 20.094], [0.167, 4.269, 21.954], [8.708, 7.658, 18.154], [5.085, 9.23, 16.175], [1.643, 4.272, 23.341], [4.301, 9.522, 22.241], [5.74, 9.517, 23.769], [2.888, 0.778, 21.759], [6.217, 2.818, 16.61], [3.809, 5.399, 15.099], [4.405, 4.651, 18.173], [2.056, 7.836, 14.789], [3.287, 9.691, 11.419], [0.6, 7.234, 14.785], [2.977, 9.82, 12.89], [5.2, 5.805, 18.941], [10.466, 2.679, 16.031], [2.778, 8.434, 13.535], [2.567, 10.271, 15.812], [4.24, 0.55, 17.748], [0.406, 6.75, 16.265], [6.071, 10.406, 12.709]]}, "structure_after_r2SCAN": {"cell_angstrom": [10.5, 10.5, 29.0], "elements": "O O Si O O Si O O O O Si Si O Si O O Si Si Si O Si O O O Si Si O O O O Si Si O O O O Si O O O O O Si O Si Si O Si O O O O Si O O O O O O O O Si O Si Si Si O O Si O O O O O Hf O O O O O O Hf Hf Hf Hf O Hf Hf O O O O O O O Hf O Hf O O O O O O Hf O Hf Hf O O Hf O Hf O O O O O Hf Hf Hf O O Hf O O O Hf O O O Hf Hf O O Hf O O O O Hf Hf O O Cs Cs O O Be Be O Be Cs Be O O O Cs", "tags": "10011100110111100111001010010100011010000001010000110001011001111111010121122121211112211111222221211221122211222122111111112222111221221211222211111111111111", "positions_angstrom": [[8.427, 4.973, 11.962], [4.109, 6.675, 7.357], [1.584, 4.051, 7.88], [7.699, 7.488, 13.258], [6.472, 6.399, 11.182], [1.486, 4.653, 10.969], [2.352, 7.379, 5.604], [8.678, 5.124, 7.497], [2.781, 4.118, 11.736], [8.802, 3.51, 9.663], [1.629, 8.667, 6.325], [7.914, 6.56, 11.908], [0.174, 9.955, 16.539], [1.484, 9.183, 9.353], [9.877, 10.301, 11.353], [1.655, 8.47, 7.951], [7.398, 9.168, 8.413], [8.723, 8.59, 14.04], [9.263, 9.042, 10.563], [3.391, 7.41, 12.682], [3.836, 0.393, 6.182], [2.869, 3.189, 7.412], [8.129, 8.814, 15.512], [0.127, 3.354, 7.716], [2.877, 7.058, 11.229], [7.943, 5.652, 6.133], [7.91, 9.407, 5.313], [10.472, 8.786, 9.571], [6.96, 10.434, 7.493], [2.458, 8.539, 10.547], [5.672, 6.67, 7.777], [6.789, 10.482, 5.872], [5.194, 10.15, 5.632], [1.916, 0.243, 9.351], [10.153, 7.916, 13.887], [5.534, 3.272, 6.539], [4.184, 0.504, 16.198], [0.074, 8.82, 5.837], [6.182, 8.06, 8.473], [6.534, 6.389, 6.446], [7.602, 4.289, 5.261], [2.514, 9.981, 5.93], [3.943, 3.288, 6.183], [4.244, 10.37, 10.415], [9.007, 8.393, 6.039], [9.707, 0.768, 12.643], [3.984, 0.674, 7.788], [2.973, 6.073, 6.351], [8.116, 2.613, 7.164], [3.692, 1.853, 5.428], [3.968, 2.044, 12.498], [1.709, 4.379, 9.425], [9.042, 3.619, 8.012], [3.614, 4.779, 5.529], [7.008, 1.477, 5.228], [4.016, 6.33, 10.331], [8.846, 6.849, 5.486], [1.469, 6.253, 11.205], [8.878, 2.18, 12.111], [8.65, 8.45, 7.638], [5.913, 5.393, 8.745], [3.497, 0.79, 9.334], [0.193, 3.9, 11.506], [9.125, 3.612, 11.285], [3.931, 3.06, 11.283], [5.427, 5.5, 10.327], [8.919, 7.542, 11.085], [5.242, 4.022, 10.979], [7.038, 2.917, 5.998], [7.888, 9.595, 9.876], [1.665, 5.462, 7.102], [3.58, 2.316, 9.874], [0.606, 6.517, 23.841], [9.033, 4.969, 17.988], [3.14, 4.731, 19.56], [8.246, 8.258, 21.832], [5.525, 1.263, 22.027], [9.441, 1.174, 18.148], [8.29, 3.006, 23.786], [9.554, 10.339, 20.262], [0.6, 3.017, 23.846], [3.395, 1.358, 19.616], [2.692, 8.521, 19.748], [10.391, 6.472, 18.276], [1.759, 8.864, 16.723], [0.598, 10.02, 23.847], [6.998, 4.758, 23.414], [7.62, 7.787, 19.817], [6.725, 5.911, 19.798], [4.49, 1.607, 15.09], [8.746, 10.212, 13.518], [3.462, 8.76, 17.932], [8.246, 4.756, 21.828], [8.29, 10.003, 23.792], [5.525, 4.763, 22.024], [1.748, 8.268, 23.418], [0.275, 1.265, 22.03], [0.314, 1.352, 19.57], [2.996, 8.274, 21.831], [4.245, 3.048, 20.226], [7.157, 10.755, 17.743], [8.246, 1.255, 21.834], [5.525, 8.266, 22.026], [1.092, 8.145, 18.678], [2.609, 1.489, 13.985], [0.273, 8.268, 22.031], [4.41, 3.013, 22.313], [6.996, 8.258, 23.416], [6.876, 9.728, 19.935], [9.617, 2.903, 20.241], [1.746, 1.268, 23.421], [8.295, 6.502, 23.787], [9.661, 3.012, 22.315], [7.104, 2.826, 19.407], [5.849, 3.011, 23.841], [3.041, 10.019, 23.791], [2.077, 3.105, 14.71], [1.437, 5.409, 18.859], [8.175, 4.476, 19.702], [5.453, 9.592, 18.263], [8.828, 9.745, 17.101], [1.897, 2.592, 19.135], [0.565, 1.152, 13.361], [7.885, 0.994, 19.625], [2.996, 4.766, 21.828], [3.046, 6.518, 23.782], [3.044, 3.021, 23.789], [9.663, 6.512, 22.314], [3.952, 6.647, 20.143], [5.937, 7.719, 18.498], [1.822, 10.475, 19.682], [9.659, 10.015, 22.318], [6.995, 1.258, 23.418], [4.28, 9.968, 20.11], [5.852, 6.511, 23.838], [4.413, 6.514, 22.309], [9.345, 6.479, 20.179], [0.275, 4.762, 22.03], [8.811, 8.136, 18.244], [5.202, 9.766, 16.227], [1.751, 4.765, 23.416], [4.409, 10.015, 22.316], [5.848, 10.011, 23.844], [2.996, 1.272, 21.834], [6.265, 3.332, 16.702], [3.596, 5.392, 15.05], [4.489, 5.154, 18.226], [2.097, 8.082, 14.846], [3.271, 9.766, 11.422], [0.646, 7.484, 14.903], [2.945, 9.933, 12.884], [5.295, 6.302, 19.015], [10.103, 3.122, 15.748], [2.771, 8.56, 13.54], [2.638, 10.602, 15.83], [4.267, 1.024, 17.802], [0.496, 7.046, 16.382], [5.942, 10.441, 12.974]]}, "run_times": ["melt and quench of 2 cells with the learned potential PET-MAD, 64 runs (158 atoms): 2,095 to 4,221 s each on 4 vCPUs (AMD EPYC, Intel Xeon).", "r²SCAN relaxation, 125 runs (158 atoms): 93 to 1,151 s each on 16 vCPUs (AMD EPYC, Intel Xeon).", "HSE06 single point, 4 runs (158 atoms): 336 to 896 s each on 16 vCPUs (AMD EPYC, Intel Xeon)."]}